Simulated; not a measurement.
{"formula": "RbMnBi", "space_group": "P4/nmm", "property": "orbital make-up of the electronic states", "method": {"name": "r²SCAN+rVV10, with Löwdin's projections of the states", "program": "our DFT code", "known_error": "In our tests on 61 crystals, our DFT code and VASP agreed within 0.05 eV on a centre and 1 point on a share nine times in ten, but another choice of orbitals often changes a share by 10 to 60% of itself, and typically moves a centre by 0.1 eV, or by 0.3 for an early metal's d and 0.7 for a metal's p."}, "notes": ["Our DFT code projects the states on free atoms' orbitals, made orthogonal by Löwdin's method, and our own script averages over energy, so counts and shares are approximate.", "A shell's centre is the mean energy of the middle 80% of its filled states, over all its element's atoms, and its marks are the means around their 10% and 90% points. Its count includes its share of the bonds, so a formally empty shell has one too.", "Energies are from the valence-band top, and states are counted down to −12 eV, or −17 for Rb 4p, Bi 6s and Bi 6p. A shell may have gaps between its marks, so its centre is a mean and needn't be a level. Weight in a distant band can pull a mark far out, and the centre too.", "The shares of the highest filled and the lowest empty state are means over any states that are degenerate with them. Those within 0.3 eV can differ, since a flatter band nearby can outweigh that state.", "These states are calculated without spin–orbit coupling, which would split Bi 6p and Rb 4p, and could mix or swap the make-up of the band edges.", "The remaining notes are on the crystal's structure and ground state.", "The ground state's two gaps alone don't show whether spin–orbit coupling has inverted the bands.", "Without spin–orbit coupling, the gap in r²SCAN+rVV10 of a compound of Pb, Bi or Po can be far wider than the real one, as it is in PbTe and Bi₂Te₃.", "With spin–orbit coupling a gap in r²SCAN+rVV10 is usually too narrow, unless the bands are inverted, so it needn't be nearer the real one than the gap without.", "r²SCAN+rVV10 can choose the wrong magnetic order, or give one to a crystal that really has none."], "caution": "Some of these results are doubtful; see the notes after them.", "structure": {"origin_choice": 2, "cell": {"a": 4.796, "c": 8.574}, "sites": [["Rb", "2c", 0.25, 0.25, 0.349], ["Mn", "2a", 0.75, 0.25, 0], ["Bi", "2c", 0.25, 0.25, 0.8129]], "relaxed_in": "r²SCAN+rVV10", "starting_structure": "a calculated one from the Materials Project"}, "values": {"filled_shells": {"Rb 4p": {"electrons_per_atom": 6.0, "centre_eV": -12.25, "lower_mark_eV": -12.4, "upper_mark_eV": -12.1}, "Mn 3d": {"electrons_per_atom": 5.4, "centre_eV": -3.33, "lower_mark_eV": -3.8, "upper_mark_eV": -1.5}, "Bi 6s": {"electrons_per_atom": 1.8, "centre_eV": -10.35, "lower_mark_eV": -11.0, "upper_mark_eV": -8.5}, "Bi 6p": {"electrons_per_atom": 4.5, "centre_eV": -1.81, "lower_mark_eV": -3.8, "upper_mark_eV": -0.5}}, "shares_within_0.3_eV_of_the_valence_band_top_percent": {"Bi 6p": 66, "Mn 3d": 27, "the rest": 7}, "shares_within_0.3_eV_of_the_conduction_band_bottom_percent": {"Bi 6s": 18, "Mn 3d": 13, "Bi 6p": 6, "the rest": 62}, "shares_of_the_highest_filled_state_percent": {"Bi 6p": 63, "Mn 3d": 33, "the rest": 4}, "shares_of_the_lowest_empty_state_percent": {"Bi 6s": 24, "Mn 3d": 4, "Bi 6p": 1, "the rest": 71}}, "ground_state": {"method": "r²SCAN+rVV10", "program": "our DFT code", "energy_above_hull_meV_per_atom": 0, "magnetic_order": "antiferromagnetic"}, "notes_on_the_results": {"notes": ["The highest energy at which Rb 4p holds most of the states is −12.11 eV, and the next band begins 1.15 eV above that.", "The rest of the states lies in shells that aren't named, such as most elements' outer s, or in no orbital, as between the atoms. At the conduction-band bottom it is so large that the named shells are a poor description. Most metals' empty p shells aren't projected on, so their neighbours' counts and shares take in part of that weight."]}, "run_times": {"this_property": ["Our DFT code, r²SCAN+rVV10 single point with density of states (12 atoms, 108 k-points, 576-point k-mesh for the density of states, spin-polarised): 33 s on 16 vCPUs (AMD EPYC)."]}}